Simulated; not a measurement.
{"formula": "Sr2MgGa3", "space_group": "Fmmm", "property": "optical response and colour of a metal", "method": {"name": "r²SCAN", "program": "dft", "known_error": "In our tests on 21 metals, its reflectance near 633 nm missed the measured one by 4 percentage points in the median, but by 19 to 28 in copper, TiN and AuAl₂, and in an earlier test by 38 in VN."}, "notes": ["The spectrum is that of independent particles, without local fields or spin–orbit coupling. The free electrons' damping isn't calculated, but taken as 0.1 eV. The transitions between bands are smeared by 0.1 eV, and their lifetimes, which would smooth peaks and dips, are left out.", "A reflectance is a flat surface's at normal incidence, and the colour is that of its mirror reflection in daylight. They and ε are means over polarisations. The film is free-standing and has that mean ε, and the sunlight is AM1.5G. The sphere is far smaller than the wavelength, and a value for a range is a mean over photon energy. The dip is the lowest clear local minimum from 390 to 750 nm, and its place is only rough.", "The lowest plasmon is taken as the first energy at which ε₁ rises through zero with an ε₂ under 2, or under 5 if that zero is sharp. The strongest peak of energy loss can lie far higher. Over 8 eV ε₁ often grazes zero, so the plasmon can be many eV wide, and another zero could have counted. Its energy hasn't been tested against measurement."], "values": {"unscreened_plasma_energy_of_free_electrons_eV": 2.8, "least_unscreened_plasma_energy_over_polarisations_eV": 2.47, "polarisation_of_plasmon_and_onset": "along a", "lowest_plasmon_eV": 11.51, "interband_onset_eV": null, "reflectance_percent": {"450 nm": 46, "550 nm": 53, "633 nm": 62, "650 nm": 63}, "permittivity_at_633_nm": {"ε1": -5.3, "ε2": 19}, "dip_in_reflectance": {"wavelength_nm": 460, "reflectance_percent": 46}, "interband_ε2": {"0.5 eV": 62, "0.75 eV": 48, "1 eV": 25, "1.25 eV": 22, "1.5 eV": 21, "2 eV": 18, "3 eV": 12, "5 eV": 4.0}, "plasmonic_quality_−ε1/ε2_at_633_nm": 0.28, "colour_CIELAB": {"L*": 78, "a*": 6, "b*": 7, "C*": 9}, "sunlight_absorbed_by_an_opaque_piece_percent": 41, "daylight_through_a_10_nm_film_percent": 32, "width_of_hyperbolic_range_eV": 0.0, "absorption_of_a_small_sphere_in_water_um2_per_um3": {"400 to 700 nm": 23, "700 to 1350 nm": 5.0}, "mean_interband_ε2_from_800_to_2500_nm": 33}, "structure": {"cell": {"a": 8.409, "b": 9.346, "c": 16.118}, "sites": [["Sr", "8f", 0.25, 0.25, 0.25], ["Sr", "8g", 0.2469, 0, 0], ["Mg", "8i", 0, 0, 0.1678], ["Ga", "8i", 0, 0, 0.3384], ["Ga", "16m", 0, 0.2398, 0.4187]], "relaxed_in": "r²SCAN", "starting_structure": "a calculated one from the Alexandria database"}, "ground_state": {"method": "r²SCAN", "program": "dft", "energy_above_hull_meV_per_atom": 74, "magnetic_order": "none"}, "notes_on_the_results": {"notes": ["The free electrons' plasma energy is 2.80 eV (3.2 along a, 2.7 along b and 2.5 along c). The plasmon is given for light polarised along a, where the crystal conducts best. That polarisation's ε₁ first rises through zero at 4.16 eV, but with an ε₂ of 3.6 that is too damped to count as a plasmon. With such a loss a zero counts only if its width is under a fifth of its energy, and this one's width is 2.19 eV. The lowest zero that is sharp, or has little loss, is the plasmon at 11.51 eV.", "For light polarised along a, the ε₂ of the transitions between bands is already over 1 at 0.3 eV, the lowest energy that is looked at, so no onset is given. A clear window, in which it stays under 1 just above the plasmon, is looked for only where the plasmon lies under 5 eV.", "At 633 nm, depending on the polarisation, it reflects 64% along a, 61% along b and 61% along c, a contrast of 3 points.", "The absorption of a small sphere of it in water has no strong, clear peak between 0.5 and 5 eV, but rises to 117 μm² per μm³ by 5 eV. The sphere's plasmon needs ε₁ near −3.5 and a small ε₂.", "From 0.37 eV to 1.85 eV, ε₁ is negative for one polarisation and positive for another, and that is the widest of several such stretches. But to count as hyperbolic it has to be larger in size than ε₂ in both, and no such range is 0.05 eV wide. Within that stretch it comes nearest at 1.36 eV, where ε is −20 + 12i along a, 7.1 + 27i along b and 11 + 23i along c."]}, "run_times": {"this_property": ["r²SCAN single point with independent-particle optics (12 atoms, 192 k-points, 48-point k-mesh for the optics, 177 bands, k·p interpolation between the k-points): 3.1 min on 4 vCPUs (Intel Xeon)."]}}